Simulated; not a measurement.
{"formula": "La10S19", "space_group": "P4_2/n", "property": "refractive index and optical absorption", "method": {"name": "r²SCAN by independent particles, moved to HSE06's gap, without excitons, local fields, phonons or spin–orbit coupling", "program": "dft", "known_error": "In our tests on 54 crystals with direct gaps over 1.2 eV, it missed the refractive index measured below the gap by 3% on average, while Abbe numbers were about a quarter too high, and absorption near the edge was often only half the measured."}, "notes": ["Local fields, which are strong in a molecule or a molecular ion, would lower the index most along its bonds, and can halve the birefringence. r²SCAN misplaces the f levels of La, so the transitions from or to them are unreliable.", "The onsets share the error of HSE06's gap. In our tests on 150 semiconductors to which it gave 1 to 4 eV, HSE06 missed the measured gap by 0.3 eV on average, and was up to about 1 eV too narrow in ionic ones."], "caution": "Some of these results are doubtful; see the notes after them.", "values": {"refractive_index_at_long_wavelengths": 2.68, "electronic_permittivity": 7.21, "refractive_index_at_589_nm": 2.94, "refractive_index_at_589_nm_by_polarisation": {"across c": 3.01, "along c": 2.77}, "birefringence_at_long_wavelengths": 0.149, "birefringence_at_589_nm": 0.238, "abbe_number": null, "onset_of_direct_absorption_at_1_per_μm_eV": 2.55, "onset_above_band_gap_eV": 1.16, "onset_of_direct_absorption_at_10_per_μm_eV": 2.74, "direct_absorption_at_589_nm_per_μm": 0.057, "efficiency_of_an_ideal_solar_cell_0.5_μm_thick_by_direct_absorption_percent": 7.0}, "structure": {"origin_choice": 2, "cell": {"a": 9.164, "c": 16.39}, "sites": [["La", "4e", 0.75, 0.25, 0.113], ["La", "8g", 0.041, 0.1519, 0.3769], ["La", "8g", 0.0562, 0.1465, 0.8986], ["S", "2a", 0.25, 0.25, 0.25], ["S", "4e", 0.75, 0.25, 0.4329], ["S", "8g", 0.0299, 0.6998, 0.2511], ["S", "8g", 0.0485, 0.1509, 0.0754], ["S", "8g", 0.0537, 0.148, 0.5619], ["S", "8g", 0.0822, 0.6098, 0.75]], "relaxed_in": "r²SCAN", "starting_structure": "a calculated one from the Materials Project"}, "ground_state": {"method": "r²SCAN", "program": "dft", "energy_above_hull_meV_per_atom": 0, "magnetic_order": "none"}, "notes_on_the_results": {"notes": ["Every transition is moved up by 0.41 eV, which makes the least direct gap 1.39 eV, as in HSE06. That is also its band gap.", "The transition across r²SCAN's least direct gap, at Γ, is forbidden or nearly so: its Kane energy 2|p|²/m is under 0.01 eV. The first transition at that point whose mean Kane energy is 1 eV or more lies 1.66 eV higher.", "Direct absorption that is under 1 per μm, but can still matter in a thick piece, begins at the least direct gap of 1.39 eV.", "Up to 8 eV, the mean ε₂, smoothed, has peaks of 9.9 at 4.7 eV and 9.5 at 6.1 eV.", "Light of 589 nm lies above the direct gap, so the index there is the real part of a complex one, which we haven't tested and which can change fast with the wavelength. The mean index rises by 0.3274 from 656 to 486 nm, for an Abbe number of 5.9, which doesn't count, since the crystal absorbs at or near those wavelengths.", "Sunlight (AM1.5G) offers 33.2 mA/cm² above the band gap of 1.39 eV, of which a film 500 nm thick on a mirror, with no reflection at its front, absorbs 7.2. With only the radiative loss of a perfect absorber with that gap, a film's efficiency would be 7.0%.", "The remaining notes are on the crystal's structure and ground state.", "At its size, the gap in r²SCAN is typically 20 to 40% too narrow, by our tests, and can be under half the real one."]}, "run_times": {"this_property": ["HSE06 single point with band energies (58 atoms, 4 k-points, bands at 3 k-points): 50 s on 32 vCPUs (AMD EPYC).", "r²SCAN single point with independent-particle optics (58 atoms, 36 k-points, 492 empty bands): 37 min on 32 vCPUs (AMD EPYC).", "r²SCAN single point with independent-particle optics (58 atoms, 36 k-points, 1 k-point for the optics, 324 empty bands): 2.1 min on 16 vCPUs (AMD EPYC).", "Together these used 21 vCPU-hours."]}}